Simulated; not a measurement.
{"material": "amorphous Si₅₂Mg₃₇Al₁₁ oxide", "nominal_atomic_percent": {"Al": 4.27, "Mg": 14.37, "O": 61.17, "Si": 20.19}, "how_its_cells_were_made": "The learned potential PET-MAD-S 1.6 cooled 6 melts of about 98 atoms (starting temperature 3900 to 4300 K) at 86 to 95 K/ps, with its pressure corrected to DFT's, to 45% of their starting temperature, and then to 300 K in a few ps. VASP, in r²SCAN+rVV10 without spin, then relaxed each glass's atoms and volume at 0 K. Springs kept the hot anions from pairing. So fast a quench leaves more disorder than a real glass has, and the composition may really crystallise or unmix.", "cell": "Number 1 of 6. One cell's values scatter about the glass's.", "atoms_in_the_cell": {"Al": 4, "Mg": 14, "O": 60, "Si": 20}, "structure": {"method": "A learned potential's quench, last relaxed in r²SCAN+rVV10 by our DFT code.", "cubic_cell_side_angstrom": 10.584, "positions_angstrom": {"Al": [[2.91, 4.0, 2.71], [5.81, 3.64, 0.87], [1.98, 9.73, 4.82], [0.26, 3.33, 1.54]], "Mg": [[3.27, 10.3, 0.28], [7.84, 3.36, 7.01], [3.08, 5.69, 7.57], [6.42, 0.98, 0.06], [8.45, 1.9, 2.31], [8.56, 4.49, 9.44], [4.82, 8.74, 8.46], [2.29, 7.33, 1.67], [5.76, 8.08, 5.44], [4.82, 3.23, 8.43], [3.13, 0.5, 7.16], [1.53, 5.31, 10.37], [6.83, 10.33, 4.12], [5.27, 2.75, 5.43]], "O": [[5.7, 6.11, 4.9], [0.46, 5.59, 4.72], [7.65, 0.2, 7.27], [9.78, 10.11, 5.94], [4.16, 4.07, 4.14], [1.57, 8.03, 4.21], [4.16, 2.83, 2.01], [8.71, 6.5, 1.38], [2.93, 9.85, 8.97], [3.38, 9.91, 3.85], [0.56, 2.15, 8.22], [7.16, 5.13, 8.22], [5.67, 8.88, 3.5], [9.55, 6.44, 9.38], [0.58, 10.51, 3.79], [8.44, 6.06, 5.11], [5.8, 10.49, 9.15], [1.74, 3.5, 6.25], [2.02, 9.43, 6.59], [10.21, 3.32, 10.4], [8.72, 8.43, 7.73], [10.44, 6.72, 6.84], [8.51, 0.72, 3.89], [8.04, 0.36, 0.96], [5.5, 1.33, 4.11], [1.71, 3.03, 3.62], [4.99, 10.12, 6.81], [10.43, 2.02, 5.14], [1.78, 4.08, 1.27], [9.52, 4.28, 6.7], [7.48, 4.39, 0.53], [7.13, 5.16, 3.0], [1.86, 4.56, 8.6], [6.95, 3.81, 5.29], [3.03, 6.19, 5.51], [9.01, 8.64, 10.47], [4.95, 0.27, 1.78], [3.68, 8.71, 1.48], [9.36, 3.99, 2.31], [4.97, 5.16, 1.07], [5.75, 7.33, 7.31], [10.45, 9.8, 1.46], [5.55, 2.63, 10.09], [0.59, 6.94, 0.73], [9.93, 0.57, 9.8], [6.56, 2.34, 1.95], [7.45, 9.0, 5.42], [2.28, 1.07, 5.45], [3.14, 2.25, 8.09], [0.65, 8.36, 8.66], [4.65, 5.26, 8.95], [10.41, 1.7, 2.03], [3.04, 6.54, 0.03], [5.9, 2.03, 7.22], [4.51, 4.43, 6.64], [5.7, 7.14, 9.83], [2.15, 0.57, 1.51], [3.15, 7.53, 8.03], [8.5, 2.61, 8.7], [2.49, 5.86, 3.03]], "Si": [[9.92, 2.12, 9.28], [9.85, 5.55, 5.84], [5.16, 1.72, 2.59], [6.08, 0.45, 7.63], [4.34, 5.21, 5.24], [4.54, 6.09, 10.45], [7.13, 5.25, 4.61], [8.21, 5.03, 1.83], [4.39, 9.48, 2.72], [0.75, 0.38, 2.16], [9.88, 0.58, 4.7], [2.11, 8.74, 8.06], [1.79, 6.45, 4.37], [6.0, 6.2, 8.41], [1.45, 2.41, 5.07], [9.96, 7.5, 8.14], [1.8, 3.12, 7.85], [8.41, 9.52, 6.59], [9.31, 10.17, 0.36], [9.67, 7.22, 0.31]]}}, "density": {"method": "The volume that VASP's r²SCAN+rVV10 gave after the learned potential's quench.", "known_error": "It was 4% from the measured density (root mean square) in 45 oxide glasses and dense films.", "g_per_cm3": 2.76}, "thermal_conductivity": {"method": "Calculated by the harmonic theory of Allen and Feldman, in r²SCAN+rVV10 without spin, by our plane-wave PAW DFT code. That relaxed the cell's atoms again at its volume, to 0.003 eV/Å, and found its force constants by perturbation theory, at 500 eV and Γ. They were interpolated to 4×4×4 wavevectors, with the long-ranged forces of the Born charges. A mode's diffusivity sums its couplings to the others by the heat flux, and we gave that sum's delta function a Gaussian's standard deviation of 1.5 meV, which is four spacings of the lower half of the modes. The modes have Bose–Einstein statistics, and the structure is frozen at every temperature. Anharmonicity, the long free paths of sound waves, any electrons' heat and a film's interfaces are left out.", "known_error": "It usually reads low, and it failed its check on films. For about 55 bulk oxide glasses at room temperature, it gave a median 0.8 of the measured value, and 0.65 to 1.1 for eight in ten. About a quarter of those were measured as diffusivities, which we multiplied by our own heat capacities. For 19 oxide and nitride films the median was 0.8 too, but that range was 0.5 to 1.6, and it predicted the changes between one laboratory's films no better than assuming none. In–Zn and In–Ga–Zn oxides read 0.45 to 0.75, and no oxide of Hf or Zr could be checked. Other temperatures are nearly unchecked, and the cold values can be much lower still, as Si₃N₄'s was at 100 K.", "at_300_k_w_per_m_k": 1.12, "along_x_y_and_z_at_300_k_w_per_m_k": [1.22, 1.05, 1.09], "by_temperature_w_per_m_k": {"100 K": 0.523, "150 K": 0.76, "200 K": 0.924, "250 K": 1.04, "300 K": 1.12, "400 K": 1.23, "500 K": 1.29, "600 K": 1.33}}, "dielectric_response": {"method": "Perturbation theory in r²SCAN+rVV10 by our DFT code, on a shifted 2×2×2 mesh, with the ions' part from the harmonic modes at Γ. One soft mode can dominate that part in a cell.", "known_error": "These weren't themselves checked against measurements. In 356 oxide cells both constants were a median 2% above those of a method in VASP, whose static constant erred by about 25% against measured oxides. That one was 1.6 to 1.8 times too high for five of nine films with much La or Zr, and only 0.4 to 0.6 of the four highest measured constants, those of Nb₂O₅, SrTa₂O₆, LaLuO₃ and a bismuth borate.", "electronic_dielectric_constant": 2.53, "static_dielectric_constant": 6.62, "mean_born_charges_e": {"Al": 2.86, "Mg": 2.03, "O": -1.69, "Si": 3.08}}, "run_times": ["r²SCAN+rVV10 relaxation, perturbation theory with a field and Allen–Feldman sums in our DFT code (98 atoms): 348 s on 16 vCPUs (AMD EPYC)."]}